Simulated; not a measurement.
{"material": "amorphous SiO₂/largely crystalline HfO₂ with an oxide layer of U, at 10.9×10¹⁴ cations/cm²", "family": "thinner and thicker dipole layers between amorphous silica and largely crystalline hafnia", "design": {"dopant": "U", "codopant": null, "share": 50, "cations": 12}, "added_cations_1e14_per_cm2": {"U": 10.88}, "method": "Learned potentials made this structure. NEP89 quenched the two films, and PET-MAD relaxed them, and then, with every mass set to 25 u, melted the middle of the stack at 5000 K, held it at 3200 K for 4.5 ps, cooled it to 1400 K in 9 ps and then to 100 K, and relaxed it. r²SCAN at 500 eV (PAW, Γ point, dipole correction) then relaxed it for up to 12 steps, towards 0.12 eV/Å. Atoms tagged 0 stayed where the potentials put them, and those tagged 2 moved as one body. The undoped stacks' and crystalline oxides' values were calculated beforehand in the DFT code, with the same PAW files. A threshold shift is the vacuum step of a blank, which is the same stack with a layer of HfO₂, less this stack's. The blank's layer has as many cations as this one. What HSE06 adds to the blank is taken from a blank with eight. No cell was tested for whether bonds still join the silica to the hafnia.", "check_against_measurements": "At this dose the method failed its check. With La, Al and Y, mean shifts from the blank were 0.37 V off, where predicting no shift gives 0.29, though the three came out in the measured order. From the stack with no layer, which wasn't the check's zero, they were 0.20 V off. The measured values were interpolated or scaled from other doses, and the other elements and quantities are unchecked at this one. No measured shift was compared for U.", "limits": "There is no silicon channel, gate metal or fixed charge, and the layer was put at the interface by hand. The potentials have no explicit long-range electrostatics. PET-MAD's energies favour large dipoles more than r²SCAN's do, so it probably exaggerates differences between layers. The slab's free faces can set its gap. The melt's height is fixed by an assumed volume for each oxide, which the added thickness mostly repeats.", "note": "This is one small glass. Its step scatters from glass to glass by 0.6 to 1.2 V, depending on the layer, so only the mean of many is a prediction. A state's shares are as the DFT code divides it among the atoms, and another division would give other shares.", "zero_of_the_shifts": "The blank only adds HfO₂ to HfO₂, which should shift nothing, yet its vacuum step lies 0.41 ± 0.05 V from that of the stack with no layer, for an unknown cause. So the zero of these shifts is unsure by about that much, and those from the blank were mostly more negative than the measured ones. This layer's mean shift is negative from the blank and positive from the stack with no layer, so the calculation doesn't show which way it moves a threshold.", "threshold_shift_of_all_cells_V": {"mean": -0.301, "standard_error": 0.068, "cells": 117, "mean_from_the_stack_with_no_layer": 0.096}, "r2SCAN": {"vacuum_step_hafnia_less_silica_eV": -0.887, "slab_gap_eV": 1.663, "highest_filled_state_shares": {"O": 0.8, "Si": 0.0, "Hf": 0.01, "U": 0.19}, "lowest_empty_state_shares": {"O": 0.1, "Si": 0.0, "Hf": 0.0, "U": 0.89}, "threshold_shift_V": -0.459, "largest_force_left_eV_per_angstrom": 0.285, "dopants": {"U": {"effective_coordination_number": 4.19, "oxygen_bond_angstrom": 1.986, "share_of_its_oxygens_on_Si": 0.13, "share_of_its_oxygens_on_Hf": 0.31}}, "Si_O_Si_bridges": 45, "oxygens_on_one_Si": 6, "O_O_bonds": 0}, "HSE06_on_that_structure": {"vacuum_step_hafnia_less_silica_eV": -0.889, "slab_gap_eV": 3.073}, "structure_from_the_learned_potentials": {"cell_angstrom": [10.5, 10.5, 33.0], "elements": "O Si Si Si O O O Si O O O O O O O Si O O Si Si O O Si O O Si O O Si O Si O Si O Si O O O Si O O O O O Si Si O O O Si O O O O Si O O Si O O O O O Si O Si O Si Si Si O O O O Hf O O O Hf Hf O Hf O Hf Hf O O Hf O O O O Hf O O O O Hf Hf O O O Hf O O Hf O O O O Hf O Hf Hf O O Hf Hf Hf O O O O O O O O O Hf O O Hf Hf Hf Hf O O O O Hf O O O O U U U O O O U O O O U O O O O O O O O O O O O O U O O O O U O U U O O O O U O O O U O O U O O O", "tags": "000101011001010100111011011100010111100000010000100101010111101011000101121212111112222212121112122222221121222112121211212212111121221211222111111111111111111111111111111111111111111111111111", "positions_angstrom": [[7.743, 0.365, 5.826], [9.655, 6.299, 8.444], [7.18, 1.645, 6.701], [9.034, 6.388, 11.477], [1.966, 5.513, 6.028], [2.709, 3.841, 9.987], [10.245, 7.582, 7.659], [2.367, 8.73, 10.401], [9.735, 0.278, 10.288], [6.762, 8.245, 5.631], [7.498, 1.3, 8.279], [7.291, 2.155, 14.448], [8.402, 5.485, 7.794], [3.837, 9.373, 10.752], [0.429, 5.288, 8.366], [8.647, 1.768, 13.678], [3.124, 0.401, 7.052], [3.268, 7.054, 7.79], [2.617, 1.23, 12.69], [2.766, 3.92, 11.608], [7.581, 6.917, 11.995], [9.973, 4.476, 6.074], [3.919, 6.572, 11.28], [6.295, 5.697, 18.26], [5.882, 6.712, 7.619], [0.062, 8.6, 12.491], [9.069, 9.251, 12.234], [7.268, 10.05, 10.363], [1.796, 0.036, 7.922], [5.55, 1.588, 6.501], [4.544, 6.226, 8.377], [6.026, 9.536, 12.598], [3.195, 3.532, 8.468], [9.246, 6.784, 9.92], [10.248, 3.673, 11.95], [9.712, 2.927, 13.279], [9.156, 4.806, 11.633], [1.057, 1.199, 8.816], [6.973, 10.341, 8.828], [4.412, 6.795, 5.492], [4.245, 4.676, 7.994], [9.366, 8.758, 5.64], [4.045, 2.17, 8.577], [3.414, 2.584, 12.276], [7.913, 9.271, 6.22], [8.308, 4.665, 6.397], [7.144, 5.593, 5.593], [2.264, 9.379, 8.968], [1.576, 1.034, 11.446], [2.872, 6.86, 6.212], [5.365, 10.351, 8.47], [4.864, 6.428, 9.964], [7.734, 9.245, 7.869], [2.538, 7.135, 10.644], [6.051, 6.814, 6.007], [10.298, 2.756, 10.61], [7.751, 3.126, 6.371], [8.529, 10.456, 11.295], [1.592, 4.005, 15.05], [4.444, 7.639, 12.468], [4.98, 10.063, 17.303], [1.903, 3.441, 7.456], [10.227, 7.023, 12.39], [0.908, 4.65, 6.934], [1.07, 9.028, 11.298], [4.476, 9.332, 12.214], [0.64, 10.018, 6.951], [0.274, 8.526, 6.46], [4.538, 0.976, 7.619], [0.456, 1.326, 10.298], [1.712, 7.989, 5.822], [3.577, 10.432, 12.979], [8.955, 0.598, 23.691], [2.383, 5.824, 25.687], [10.14, 5.848, 23.402], [10.356, 2.328, 25.48], [6.237, 0.64, 23.868], [2.384, 9.324, 25.69], [2.055, 3.989, 21.72], [7.605, 4.077, 22.217], [7.256, 1.775, 19.324], [10.142, 9.357, 23.378], [8.733, 9.415, 21.801], [3.85, 9.323, 27.087], [6.514, 0.58, 25.985], [7.629, 2.331, 25.688], [5.102, 5.829, 25.503], [6.514, 7.578, 25.986], [5.374, 3.824, 19.565], [5.145, 0.577, 27.46], [4.023, 6.677, 21.628], [7.96, 4.08, 27.504], [7.589, 7.746, 22.13], [6.221, 4.029, 23.877], [6.222, 2.282, 21.853], [7.627, 9.329, 25.69], [6.264, 7.485, 23.733], [3.85, 2.322, 27.087], [9.106, 2.328, 27.068], [10.399, 7.578, 27.435], [7.958, 0.581, 27.503], [10.355, 5.827, 25.48], [3.849, 5.823, 27.085], [5.101, 9.328, 25.504], [1.012, 3.966, 23.759], [7.536, 0.564, 22.276], [2.702, 7.572, 27.504], [3.143, 4.84, 20.158], [2.702, 4.073, 27.503], [5.145, 7.574, 27.46], [1.27, 0.573, 25.968], [8.77, 2.288, 21.771], [10.189, 2.307, 23.396], [1.27, 4.073, 25.965], [3.721, 0.668, 23.419], [2.701, 0.573, 27.508], [4.804, 2.439, 23.327], [9.106, 5.827, 27.068], [4.834, 5.881, 23.373], [3.666, 4.184, 23.192], [10.4, 4.075, 27.436], [1.136, 4.496, 17.6], [10.397, 0.578, 27.436], [5.145, 4.077, 27.462], [9.028, 7.657, 23.643], [5.102, 2.33, 25.504], [0.996, 7.627, 23.861], [3.604, 2.341, 21.417], [4.826, 9.342, 23.397], [8.713, 8.33, 14.788], [2.384, 2.322, 25.69], [4.998, 5.91, 20.049], [1.269, 7.574, 25.966], [9.106, 9.327, 27.068], [2.273, 7.625, 22.196], [7.629, 5.828, 25.688], [0.98, 9.237, 21.842], [1.006, 1.572, 16.59], [7.96, 7.578, 27.502], [6.514, 4.079, 25.986], [10.355, 9.328, 25.48], [1.838, 1.423, 14.084], [1.01, 0.553, 23.789], [6.369, 9.129, 15.172], [8.165, 6.073, 18.821], [5.241, 2.002, 19.699], [5.36, 5.21, 16.253], [2.187, 7.387, 17.372], [3.722, 5.167, 12.013], [3.664, 7.626, 23.797], [6.763, 7.863, 13.668], [8.291, 6.71, 16.867], [9.456, 0.673, 14.566], [9.955, 6.591, 19.144], [8.336, 8.81, 16.581], [9.02, 4.04, 23.657], [4.442, 7.553, 18.893], [3.689, 4.931, 17.437], [1.018, 2.21, 21.823], [5.031, 0.267, 20.009], [1.91, 7.209, 20.012], [6.956, 7.105, 20.265], [8.976, 4.048, 17.982], [1.268, 4.188, 12.162], [6.04, 3.38, 16.645], [7.98, 8.844, 18.346], [8.053, 4.288, 20.193], [4.185, 4.299, 14.981], [1.598, 5.756, 18.867], [6.268, 9.403, 22.01], [4.501, 1.554, 15.039], [0.604, 4.107, 20.131], [8.629, 5.896, 22.019], [6.044, 1.177, 15.882], [6.815, 6.172, 14.51], [0.821, 0.056, 15.382], [9.294, 2.762, 19.384], [10.367, 9.399, 16.739], [3.523, 9.268, 21.793], [3.579, 2.241, 17.505], [7.588, 0.616, 16.707], [2.629, 3.177, 16.211], [1.211, 5.845, 22.087], [2.671, 9.716, 16.026], [10.094, 1.167, 19.531], [3.652, 8.643, 17.433], [8.137, 1.176, 12.241], [0.746, 9.086, 13.861], [2.317, 0.481, 21.671], [6.0, 5.314, 21.769], [4.771, 7.063, 16.068], [2.305, 0.362, 19.837]]}, "structure_after_r2SCAN": {"cell_angstrom": [10.5, 10.5, 33.0], "elements": "O Si Si Si O O O Si O O O O O O O Si O O Si Si O O Si O O Si O O Si O Si O Si O Si O O O Si O O O O O Si Si O O O Si O O O O Si O O Si O O O O O Si O Si O Si Si Si O O O O Hf O O O Hf Hf O Hf O Hf Hf O O Hf O O O O Hf O O O O Hf Hf O O O Hf O O Hf O O O O Hf O Hf Hf O O Hf Hf Hf O O O O O O O O O Hf O O Hf Hf Hf Hf O O O O Hf O O O O U U U O O O U O O O U O O O O O O O O O O O O O U O O O O U O U U O O O O U O O O U O O U O O O", "tags": "000101011001010100111011011100010111100000010000100101010111101011000101121212111112222212121112122222221121222112121211212212111121221211222111111111111111111111111111111111111111111111111111", "positions_angstrom": [[7.743, 0.365, 5.826], [9.655, 6.299, 8.444], [7.18, 1.645, 6.701], [9.065, 6.34, 11.476], [1.966, 5.513, 6.028], [2.706, 3.825, 10.003], [10.245, 7.582, 7.659], [2.37, 8.754, 10.418], [9.787, 0.228, 10.355], [6.762, 8.245, 5.631], [7.498, 1.3, 8.279], [7.284, 1.986, 14.597], [8.402, 5.485, 7.794], [3.836, 9.407, 10.768], [0.429, 5.288, 8.366], [8.651, 1.701, 13.784], [3.124, 0.401, 7.052], [3.268, 7.054, 7.79], [2.654, 1.209, 12.679], [2.76, 3.912, 11.631], [7.607, 6.849, 12.01], [9.973, 4.476, 6.074], [3.924, 6.579, 11.286], [6.207, 5.658, 18.709], [5.882, 6.712, 7.619], [0.069, 8.552, 12.525], [9.057, 9.191, 12.271], [7.306, 10.072, 10.36], [1.796, 0.036, 7.922], [5.55, 1.588, 6.501], [4.544, 6.226, 8.377], [6.078, 9.541, 12.563], [3.195, 3.532, 8.468], [9.26, 6.77, 9.927], [10.245, 3.62, 12.03], [9.64, 2.93, 13.365], [9.19, 4.76, 11.623], [1.057, 1.199, 8.816], [6.973, 10.341, 8.828], [4.412, 6.795, 5.492], [4.245, 4.676, 7.994], [9.366, 8.758, 5.64], [4.045, 2.17, 8.577], [3.427, 2.594, 12.321], [7.913, 9.271, 6.22], [8.308, 4.665, 6.397], [7.144, 5.593, 5.593], [2.264, 9.379, 8.968], [1.712, 0.983, 11.363], [2.872, 6.86, 6.212], [5.365, 10.351, 8.47], [4.861, 6.423, 9.965], [7.734, 9.245, 7.869], [2.552, 7.157, 10.645], [6.051, 6.814, 6.007], [10.321, 2.684, 10.708], [7.751, 3.126, 6.371], [8.552, 10.43, 11.333], [1.81, 3.899, 15.568], [4.477, 7.656, 12.458], [4.948, 9.892, 17.5], [1.903, 3.441, 7.456], [10.251, 6.975, 12.392], [0.908, 4.65, 6.934], [1.083, 9.013, 11.349], [4.521, 9.344, 12.209], [0.64, 10.018, 6.951], [0.274, 8.526, 6.46], [4.538, 0.976, 7.619], [0.503, 1.286, 10.32], [1.712, 7.989, 5.822], [3.672, 10.46, 13.012], [8.826, 0.652, 24.223], [2.251, 5.882, 26.247], [10.046, 5.902, 23.965], [10.224, 2.386, 26.04], [6.108, 0.685, 24.412], [2.252, 9.382, 26.25], [1.953, 4.047, 22.284], [7.474, 4.169, 22.796], [7.125, 1.936, 19.81], [9.982, 9.381, 23.931], [8.581, 9.427, 22.359], [3.718, 9.381, 27.647], [6.382, 0.638, 26.545], [7.498, 2.389, 26.248], [4.97, 5.887, 26.063], [6.382, 7.636, 26.546], [5.302, 3.985, 20.305], [5.013, 0.635, 28.02], [3.889, 6.714, 22.153], [7.828, 4.138, 28.064], [7.435, 7.719, 22.676], [6.096, 4.08, 24.41], [6.089, 2.327, 22.399], [7.495, 9.387, 26.25], [6.121, 7.581, 24.318], [3.718, 2.38, 27.647], [8.975, 2.386, 27.628], [10.267, 7.636, 27.995], [7.826, 0.639, 28.063], [10.223, 5.885, 26.04], [3.717, 5.881, 27.645], [4.97, 9.386, 26.064], [0.883, 4.019, 24.312], [7.394, 0.583, 22.831], [2.57, 7.63, 28.064], [2.991, 4.907, 20.65], [2.57, 4.131, 28.063], [5.013, 7.632, 28.02], [1.138, 0.631, 26.528], [8.632, 2.349, 22.289], [10.052, 2.371, 23.948], [1.138, 4.131, 26.525], [3.596, 0.724, 24.001], [2.569, 0.63, 28.068], [4.69, 2.496, 23.894], [8.975, 5.885, 27.628], [4.693, 5.976, 23.945], [3.565, 4.263, 23.724], [10.268, 4.133, 27.996], [1.276, 4.395, 18.179], [10.265, 0.636, 27.996], [5.013, 4.134, 28.022], [8.861, 7.692, 24.197], [4.971, 2.388, 26.064], [0.849, 7.687, 24.401], [3.475, 2.409, 22.014], [4.704, 9.381, 23.955], [8.683, 8.117, 14.844], [2.252, 2.38, 26.25], [4.961, 6.07, 20.597], [1.137, 7.632, 26.526], [8.974, 9.385, 27.628], [2.138, 7.691, 22.719], [7.497, 5.886, 26.248], [0.836, 9.304, 22.408], [1.311, 1.401, 16.698], [7.828, 7.636, 28.062], [6.382, 4.137, 26.546], [10.223, 9.386, 26.04], [1.749, 1.294, 13.999], [0.886, 0.629, 24.317], [6.426, 9.068, 15.197], [8.06, 6.183, 19.106], [5.086, 2.15, 20.252], [5.528, 5.256, 16.543], [2.16, 7.328, 17.804], [3.689, 5.183, 12.025], [3.513, 7.674, 24.341], [6.846, 7.882, 13.644], [7.865, 6.638, 16.988], [9.532, 0.646, 14.659], [9.873, 6.728, 19.327], [8.285, 8.68, 16.666], [8.876, 4.086, 24.218], [4.302, 7.542, 19.379], [3.854, 4.821, 17.72], [0.847, 2.312, 22.344], [4.916, 0.39, 20.426], [1.707, 7.276, 20.54], [6.911, 7.155, 20.676], [8.848, 4.342, 18.435], [1.269, 4.139, 12.239], [6.138, 3.252, 16.918], [7.997, 8.662, 18.483], [7.961, 4.396, 20.713], [4.427, 4.402, 15.3], [1.459, 5.79, 19.426], [6.125, 9.433, 22.546], [4.386, 1.655, 15.512], [0.432, 4.283, 20.689], [8.589, 5.932, 22.557], [6.029, 1.232, 16.178], [6.539, 6.25, 14.536], [0.905, -0.019, 15.422], [9.101, 2.947, 19.994], [10.233, 9.362, 16.76], [3.389, 9.339, 22.36], [3.741, 2.204, 18.188], [7.556, 0.529, 16.908], [2.78, 3.167, 16.85], [1.134, 5.894, 22.672], [2.6, 9.494, 16.158], [10.03, 1.487, 19.55], [3.606, 8.56, 17.74], [8.177, 1.114, 12.332], [0.735, 9.006, 13.913], [2.17, 0.557, 22.314], [6.026, 5.622, 22.411], [4.822, 7.11, 16.57], [2.126, 0.501, 20.496]]}, "run_times": ["melt and quench of 2 cells with the learned potential PET-MAD, 64 runs (192 atoms): 3,184 to 7,906 s each on 4 vCPUs (AMD EPYC, Intel Xeon).", "r²SCAN relaxation, 128 runs (192 atoms): 1,016 to 10,690 s each on 16 vCPUs (AMD EPYC, Intel Xeon).", "HSE06 single point, 4 runs (192 atoms): 844 to 1,442 s each on 16 vCPUs (AMD EPYC)."]}